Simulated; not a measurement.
{"formula": "Ce2InGe2", "space_group": "P4/mbm", "property": "plasma frequency and Fermi velocity", "method": {"name": "r²SCAN", "program": "The DFT code and BoltzTraP2 26.3.1", "known_error": "In our tests on 28 metals, its plasma frequencies missed the measured ones by 13% in the median and were mostly too high, most of all in the magnets Fe and FeSn, at 1.7 and 2.6 times the measured."}, "notes": ["BoltzTraP2 interpolated the bands from 160 irreducible k-points. The sums over the Fermi surface are at 300 K, without spin–orbit coupling. The plasma frequency is Drude's, unscreened. All electrons are taken to have one mean free path λ, which isn't calculated. Correlations that make electrons heavier are left out.", "These are the figures of the magnetic order that is given, and can change much with that order.", "Where Ce's 4f states lie at the Fermi level, their correlation can make the real velocity and plasma frequency far lower.", "The remaining notes are on the crystal's structure and ground state.", "r²SCAN leaves the 4f electron of trivalent Ce at the Fermi level, which can make an insulator a metal. A partly filled 4f shell has several states in r²SCAN, and a calculation can end in one that is up to 0.1 eV per atom above the lowest.", "r²SCAN can give a metal moments that are too large, or that the real one lacks, and can choose the wrong order."], "caution": "The crystal's structure or ground state is in some doubt; see the notes after the results.", "structure": {"cell": {"a": 7.578, "c": 4.37}, "sites": [["Ce", "4g", 0.1814, 0.6814, 0], ["In", "2b", 0, 0, 0.5], ["Ge", "4h", 0.3832, 0.8832, 0.5]], "relaxed_in": "r²SCAN", "starting_structure": "a measured one from the Crystallography Open Database"}, "values": {"plasma_frequency_eV": 2.0, "rms_fermi_velocity_1e5_m_per_s": 2.57, "resistivity_times_mean_free_path_1e-16_ohm_m2": 35.4, "lowest_plasma_frequency_eV": 1.37, "highest_plasma_frequency_eV": 2.88, "resistivity_times_mean_free_path_along_best_axis_1e-16_ohm_m2": 18.8, "resistivity_times_mean_free_path_along_worst_axis_1e-16_ohm_m2": 63.3}, "ground_state": {"method": "r²SCAN", "program": "dft", "energy_above_hull_meV_per_atom": 0, "magnetic_order": "antiferromagnetic", "kind_of_order_is_decided_in_this_method": false}, "notes_on_the_results": {"notes": ["The plasma frequency is 1.37 eV in the ab plane and 2.88 along c, with a root mean square of 2.00. On their own k-mesh, these sums have 0.59 states per eV and atom at the Fermi level.", "The resistivity times λ is 63.3 × 10⁻¹⁶ Ω m² in the ab plane and 18.8 along c, with a harmonic mean of 35.4.", "The remaining notes are on the crystal's structure and ground state.", "The magnetic order is undecided, since the lowest states are too close to rank with confidence."]}, "run_times": {"this_property": ["r²SCAN single point with band energies, 5 runs (20 atoms, 192 k-points, spin-polarised): from 2.7 min (bands at 27 k-points) to 4.2 min (bands at 320 k-points) on 16 vCPUs (AMD EPYC), summing to 16 min.", "BoltzTraP2, band interpolation and Boltzmann transport, 3 runs (20 atoms): from 6 s (30 bands, 27 irreducible k-points) to 7 s (32 bands, 160 irreducible k-points) on 4 vCPUs (AMD EPYC), summing to 20 s.", "Together these used 4.4 vCPU-hours."]}}